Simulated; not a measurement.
{"title": "Electromigration barriers: the Pt adatom on PtAl2(111)", "crystal": {"formula": "PtAl2", "structure": "fluorite", "space group": "Fm-3m (225)", "r²SCAN conventional cell's edges in Å, and its angles": [5.906, 5.906, 5.906, 90.0, 90.0, 90.0]}, "face": "An ideal cut, bare and relaxed, with no search for a reconstruction or segregation. It has Al outermost. Of this plane's 3 ideal cuts it's the lowest in r²SCAN, at the exact composition. Of the 5 densest lattice planes that were compared, this has the lowest r²SCAN surface energy, as the mean of a cut's two sides. Those cuts are all between whole layers. A face with only part of its top layer wasn't among them, and can be lower.", "method": "Plane-wave PAW DFT, in a periodic slab of 81 atoms, 8.2 Å thick, with its lowest layers held, about 15 Å of vacuum and a dipole correction, at the perfect crystal's lattice at 0 K, with no spin–orbit coupling or zero-point energy. The learned potential PET-MAD proposed the starting structures, and gives none of the values. Structures and vibrations are r²SCAN's, without spin, with 0.25 eV of Gaussian smearing and k-points about 0.25 Å⁻¹ apart. Energies are single points on an interpolated mesh that is twice as fine, extrapolated from 0.15 eV of smearing to none, each with a search for lower electronic and magnetic states at 0.29 Å⁻¹. PBEsol and RPBE take those structures, scaled to their own volumes of the crystal. The smooth cutoff's middle is 570 eV in r²SCAN and 360 eV in the others.", "lab_check": "This method missed its lab check. The main method differed from 11 measured barriers of a metal's own adatom, on faces of Al, Cu, Ir, Rh and W, by 22% on average (9 too high), and gave no value for 1 more. Our limit for passing is 20%. Vacancies, formation energies and compounds' faces are unchecked.", "our_tests": "In r²SCAN, on pure metals, larger slabs moved 47 defects' easiest barriers on average by 5% of their mean size (0.29 eV at most, and 8 by over 10%), their formation energies by 10% (0.22 eV, and 22), and 39 activation energies by 4% (0.28 eV, and 7). Denser k-points moved barriers and activation energies by under 1% on average, and δD's prefactor by up to twofold. Compounds' faces weren't tested so. A search can miss a lower form or route. ", "about": "As this defect travels it carries 1 Pt atom with it. A migration barrier is the highest saddle of the lowest route found on which the defect advances without end, over the lowest form that has the same atoms, which needn't lie on that route. How much it carries depends on its number too, so the activation energy adds its formation energy, with atoms taken from or given to the bulk. That is an effective energy at 300 °C, with the chemical potentials that the bulk's single defects set at the exact composition. δD is its number per area in equilibrium, with its vibrations' entropy, times its diffusion coefficient and an atom's volume, on a terrace with no steps or thermal expansion. Neither δD nor the activation energy is given where it forms for under 0.15 eV in this slab, since a face with so cheap a defect wouldn't stay as it was cut. Rates are from classical harmonic transition-state theory, with the forms in equilibrium with each other, and are poor for barriers under about 0.15 eV. All methods use r²SCAN's vibrations of all the free atoms, in which any mode under 0.4 THz counts as that, but for a saddle's unstable one. Diffusion is that of a walk on the listed hops. A hop with no prefactor of its own takes that of r²SCAN's limiting one, and a form with no vibrations of its own takes the entropy of r²SCAN's lowest. The walk's count of parallel paths can be threefold off. The temperatures stand for a working chip, an accelerated test and the hottest step in making its wiring, at zero pressure. The current's force isn't calculated here. Lengths are in Å, volumes in Å³, charges in e and moments in μB. Bader charges are rough, and are left out where the program found their basins unstable.", "search": {"about": "The potential tried the extra atom's hops, alone and in exchange with a neighbour. The defect could have at most two further misplaced atoms or empty sites, within about 5 Å, and no deeper than 1.6 Å. It sought no saddle over 7 eV. r²SCAN screened the likely hops by single points, and refined the lowest routes by climbing-image elastic bands.", "on the potential": {"forms": 4, "elastic bands": 23}, "in r²SCAN": {"single points": 5, "relaxations": 2, "elastic bands": 1}}, "supercell": [[-6.2638, 10.8492, 0.0], [-12.5275, 0.0, 0.0], [0.0, 0.0, 24.0]], "top layers of the clean face, in r²SCAN": {"Al": {"mean Bader charge": 1.91}, "Pt": {"mean Bader charge": -3.84}}, "forms, with energies over each method's lowest": [{"form": 1, "energy, eV": {"r²SCAN": 0.0, "PBEsol": 0.0, "RPBE": 0.0}, "in r²SCAN": {"parts": [{"part": "Pt adatom", "height over the top": 0.85, "straight beneath": "Al, 2.4 down", "neighbours": {"Al": "1 at 2.40, 3 at 2.50", "Pt": "3 at 2.82"}, "Bader charge": -1.86}], "structure": {"elements, in order": "Al18Pt9Al36Pt19", "positions": [[-12.5275, 7.2328, 6.5], [-10.4396, 8.4382, 8.2048], [-10.4396, 3.6164, 6.5], [-8.3517, 4.8219, 8.2048], [-8.3517, 7.2328, 6.5], [-6.2638, 8.4382, 8.2048], [-8.3517, 0.0, 6.5], [-6.2638, 1.2055, 8.2048], [-6.2638, 3.6164, 6.5], [-4.1758, 4.8219, 8.2048], [-4.1758, 7.2328, 6.5], [-14.6155, 8.4382, 8.2048], [-4.1758, 0.0, 6.5], [-2.0879, 1.2055, 8.2048], [-2.0879, 3.6164, 6.5], [-12.5275, 4.8219, 8.2048], [0.0, 0.0, 6.5], [-10.4396, 1.2055, 8.2048], [-8.3517, 9.6437, 7.3524], [-6.2638, 6.0273, 7.3524], [-16.7034, 9.6437, 7.3524], [-4.1758, 2.4109, 7.3524], [-14.6155, 6.0273, 7.3524], [-12.5275, 9.6437, 7.3524], [-12.5275, 2.4109, 7.3524], [-10.4396, 6.0273, 7.3524], [-8.3517, 2.4109, 7.3524], [-8.3469, 9.6465, 9.8843], [-12.534, 7.2291, 11.5452], [-10.4401, 8.438, 13.268], [-8.3675, 9.6346, 14.6675], [-6.2573, 6.0234, 9.8808], [-10.4398, 3.6435, 11.5759], [-8.3643, 4.7905, 13.2846], [-6.2595, 6.0245, 14.6774], [-16.7036, 9.6413, 9.8784], [-8.3457, 7.229, 11.5452], [-6.2434, 8.4641, 13.2845], [-16.7038, 9.6233, 14.9552], [-4.176, 2.4185, 9.8808], [-8.3284, -0.0137, 11.5757], [-6.2972, 1.2102, 13.2845], [-4.1762, 2.416, 14.6775], [-14.6224, 6.0233, 9.8808], [-6.2581, 3.6197, 11.561], [-4.1762, 4.8217, 13.2974], [-14.6204, 6.0245, 14.6774], [-12.5327, 9.6465, 9.8843], [-4.1761, 7.2258, 11.5609], [-14.6366, 8.4642, 13.2845], [-12.5128, 9.6347, 14.6674], [-12.5298, 2.412, 9.8783], [-4.1761, 0.0071, 11.5453], [-2.0554, 1.2102, 13.2845], [-12.5457, 2.4208, 14.9552], [-10.4398, 6.0214, 9.8843], [-2.0941, 3.6197, 11.5608], [-12.5157, 4.7906, 13.2845], [-10.44, 6.0447, 14.6676], [-8.3499, 2.412, 9.8784], [-0.0238, -0.0137, 11.5758], [-10.4402, 1.2052, 13.1388], [-8.3346, 2.4207, 14.9552], [-10.4398, 8.4382, 10.7407], [-12.5402, 7.2254, 14.0606], [-8.3455, 4.8163, 10.7362], [-10.4401, 3.6465, 14.1187], [-6.256, 8.4353, 10.7362], [-8.3398, 7.2253, 14.0606], [-6.2655, 1.2137, 10.7361], [-8.326, -0.0152, 14.1186], [-4.1761, 4.8218, 10.7432], [-6.2853, 3.6039, 14.0992], [-14.6237, 8.4353, 10.7361], [-4.1762, 7.2572, 14.0992], [-2.0866, 1.2136, 10.7361], [-4.1763, 0.014, 14.0607], [-12.5341, 4.8162, 10.7361], [-2.067, 3.6039, 14.0991], [-10.4401, 1.2054, 10.7111], [-0.0268, -0.0154, 14.1187], [2.0872, 1.2052, 15.5363]]}}}, {"form": 2, "energy, eV": {"r²SCAN": 1.66, "PBEsol": 1.72, "RPBE": 1.35}, "in r²SCAN": {"parts": [{"part": "Pt adatom", "height over the top": 1.63, "straight beneath": "Pt, 2.6 down", "neighbours": {"Pt": "1 at 2.57", "Al": "3 at 2.65"}}]}}], "hops, with energies likewise": [{"hop": 1, "from form": 2, "to form": 1, "moves": ["Pt goes 2.53 Å"], "saddle, eV": {"r²SCAN": 1.71, "PBEsol": 1.79, "RPBE": 1.39}, "r²SCAN Vineyard prefactor from form 1, THz": 12.0}], "directions": {"in any direction": {"the hops in one period of r²SCAN's route, each in some orientation and sense": [1, 1], "limiting hop": {"r²SCAN": 1, "PBEsol": 1, "RPBE": 1}, "migration barrier, eV": {"r²SCAN": 1.71, "PBEsol": 1.79, "RPBE": 1.39, "spread": "0.40 eV, or 25% of their mean size"}, "activation energy, with its formation, eV": {"r²SCAN": 2.94, "PBEsol": 3.04, "RPBE": 2.47, "spread": "0.56 eV, or 20% of their mean size"}, "rates": {"r²SCAN unstable mode, i THz": 0.9, "r²SCAN Vineyard prefactor from form 1, in the fixed cell, THz": 12.0, "log10 of the passages over one such saddle each way, per second, over the number of defects in the lowest form": {"100 °C": {"r²SCAN": -10.0, "PBEsol": -11.1, "RPBE": -5.7, "spread": 5.4}, "300 °C": {"r²SCAN": -1.9, "PBEsol": -2.7, "RPBE": 0.9, "spread": 3.6}, "400 °C": {"r²SCAN": 0.3, "PBEsol": -0.3, "RPBE": 2.7, "spread": 3.0}}}, "log10 of the defect's own diffusion coefficient at 300 °C, in cm²/s": {"r²SCAN": -17.0, "PBEsol": -17.7, "RPBE": -14.2}, "log10 of δD, in cm³/s": {"100 °C": {"r²SCAN": -48.9, "PBEsol": -50.1, "RPBE": -42.5, "spread": 7.6}, "300 °C": {"r²SCAN": -35.0, "PBEsol": -35.8, "RPBE": -30.8, "spread": 5.0}, "400 °C": {"r²SCAN": -31.1, "PBEsol": -31.8, "RPBE": -27.6, "spread": 4.2}}, "limiting saddle, in r²SCAN": {"moving atoms": [{"element": "Pt", "off the straight line": 0.2, "neighbours": {"Al": "2 at 2.55, 1 at 3.18", "Pt": "1 at 2.56"}, "Bader charge": -1.1}], "structure": {"elements, in order": "Al18Pt9Al36Pt19", "positions": [[-12.5275, 7.2328, 6.5], [-10.4396, 8.4382, 8.2048], [-10.4396, 3.6164, 6.5], [-8.3517, 4.8219, 8.2048], [-8.3517, 7.2328, 6.5], [-6.2638, 8.4382, 8.2048], [-8.3517, 0.0, 6.5], [-6.2638, 1.2055, 8.2048], [-6.2638, 3.6164, 6.5], [-4.1758, 4.8219, 8.2048], [-4.1758, 7.2328, 6.5], [-14.6155, 8.4382, 8.2048], [-4.1758, 0.0, 6.5], [-2.0879, 1.2055, 8.2048], [-2.0879, 3.6164, 6.5], [-12.5275, 4.8219, 8.2048], [0.0, 0.0, 6.5], [-10.4396, 1.2055, 8.2048], [-8.3517, 9.6437, 7.3524], [-6.2638, 6.0273, 7.3524], [-16.7034, 9.6437, 7.3524], [-4.1758, 2.4109, 7.3524], [-14.6155, 6.0273, 7.3524], [-12.5275, 9.6437, 7.3524], [-12.5275, 2.4109, 7.3524], [-10.4396, 6.0273, 7.3524], [-8.3517, 2.4109, 7.3524], [-8.3473, 9.6427, 9.8878], [-12.5337, 7.2328, 11.5603], [-10.4396, 8.4161, 13.2973], [-8.3447, 9.64, 14.6749], [-6.2372, 6.0368, 9.8814], [-10.4396, 3.6299, 11.4334], [-8.3398, 4.8168, 13.2246], [-6.277, 6.0125, 14.7168], [-16.7034, 9.627, 9.8801], [-8.3455, 7.2328, 11.5603], [-6.2637, 8.4361, 13.299], [-16.7033, 9.6532, 14.7024], [-4.1758, 2.4162, 9.8904], [-8.3567, -0.002, 11.5593], [-6.3002, 1.223, 13.3103], [-4.1757, 2.4121, 14.6964], [-14.642, 6.0369, 9.8814], [-6.2609, 3.6182, 11.5838], [-4.1757, 4.7939, 13.3221], [-14.602, 6.0125, 14.7169], [-12.5319, 9.6427, 9.8878], [-4.1758, 7.2286, 11.578], [-14.6153, 8.4362, 13.299], [-12.5344, 9.64, 14.675], [-12.5375, 2.4096, 9.8745], [-4.1758, 0.0021, 11.5604], [-2.0514, 1.223, 13.3104], [-12.4014, 2.4165, 14.973], [-10.4396, 6.0348, 9.8744], [-2.0907, 3.6182, 11.5838], [-12.5392, 4.8169, 13.2245], [-10.4395, 5.9763, 14.8097], [-8.3417, 2.4096, 9.8746], [0.0051, -0.002, 11.5593], [-10.4395, 1.2071, 13.2155], [-8.4775, 2.4165, 14.973], [-10.4396, 8.4379, 10.7511], [-12.515, 7.2095, 14.0971], [-8.3203, 4.8354, 10.6985], [-10.4396, 3.6571, 13.8724], [-6.26, 8.4382, 10.7505], [-8.364, 7.2095, 14.0971], [-6.2656, 1.2081, 10.756], [-8.3672, 0.0251, 14.0931], [-4.1758, 4.8172, 10.7646], [-6.3188, 3.5949, 14.135], [-14.6192, 8.4382, 10.7505], [-4.1758, 7.2196, 14.1099], [-2.0861, 1.2081, 10.756], [-4.1758, 0.0024, 14.0726], [-12.5589, 4.8354, 10.6984], [-2.0326, 3.5949, 14.135], [-10.4396, 1.1881, 10.6968], [0.0156, 0.0251, 14.0931], [2.0883, 3.2137, 16.3937]]}}}}, "for reference, copper's adatom on (111), calculated alike": {"migration barrier, eV": {"r²SCAN": 0.05, "PBEsol": 0.05, "RPBE": 0.05}, "activation energy, with its formation, eV": {"r²SCAN": 0.94, "PBEsol": 0.99, "RPBE": 0.75}}, "doubts": ["Some of these results are doubtful; see the notes after them."], "notes_on_the_results": {"doubts": ["On the potential it also had a lower form that was too wide, deep or tangled to be followed."]}, "run_times": ["r²SCAN relaxation of the crystal, and its stresses in each functional, in the DFT code (3 atoms): 39 s on 16 vCPUs (AMD EPYC).", "r²SCAN relaxation of the clean face in the DFT code (9 atoms): 10 s on 16 vCPUs (Intel Xeon).", "r²SCAN relaxation, 3 runs (81 to 82 atoms): 11 to 15 s each on one H100.", "r²SCAN single point, with a search for lower electronic states, in the DFT code, 4 runs (81 to 82 atoms): 24 to 30 s each on one H100.", "PBEsol single point, with a search for lower electronic states, in the DFT code, 4 runs (81 to 82 atoms): 15 to 18 s each on one H100.", "RPBE single point, with a search for lower electronic states, in the DFT code, 4 runs (81 to 82 atoms): 16 to 21 s each on one H100.", "r²SCAN vibrations in the DFT code (81 atoms): 24 s on one H100.", "search for forms and paths on a learned potential (82 atoms): 816 s on 16 vCPUs (AMD EPYC).", "r²SCAN single points on proposed structures in the DFT code (82 atoms): 108 s on 16 vCPUs (AMD EPYC).", "r²SCAN climbing-image elastic band in the DFT code (82 atoms): 30 s on one H100.", "r²SCAN vibrations, for some of the atoms, in the DFT code, 5 runs (82 atoms): 76 to 121 s each on one H100."]}